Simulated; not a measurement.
{"formula": "Ag5Cu3(PO4)4", "space_group": "C2/c", "property": "electric field gradients and quadrupole couplings", "method": {"name": "r²SCAN+U (U = 3 eV on Cu)", "program": "dft", "known_error": "In our tests on 74 crystals, none a known magnet or with a U, 83 quadrupole couplings lay typically 10% from the measured ones, but small ones can be far off, and in four salts with nearly degenerate d orbitals Fe's Mössbauer splittings were mostly 1.6 to 3 times too large."}, "notes": ["The gradients are for atoms at rest. Vzz is the tensor's principal value of largest size. A coupling is the size of eQVzz/h, for the isotope's tabulated quadrupole moment Q (Stone, IAEA, INDC(NDS)-0833, 2021). A site's number counts its element's sites in the structure's order.", "The gradients are those of the magnetic state, whose order, uneven filling of the orbitals or slight distortion can give a site a gradient or an asymmetry that the structure's symmetry forbids. Where it makes a site's atoms differ, the largest is given. An NQR line leaves out the hyperfine field of that order, which would split it.", "The remaining notes are on the crystal's structure and ground state.", "In our tests on ten oxides and oxychlorides of divalent Cu, the gap in r²SCAN with a U missed measured ones by 0.4 eV on average, and was from 1.0 too narrow to 0.4 too wide.", "r²SCAN+U can choose the wrong magnetic order, or give one to a crystal that really has none.", "Where Cu is beyond divalent, the gap and the moments can be false: r²SCAN with a U gave both to LaCuO₃, whose films are paramagnetic metals (Wang et al., arXiv:2504.07369, 2025)."], "caution": "Some of these results are doubtful; see the notes after them.", "values": {"sites": {"Ag1": {"Vzz_1e21_V_per_m2": -7.46, "asymmetry": 0.14}, "Ag2": {"Vzz_1e21_V_per_m2": 3.71, "asymmetry": 0.87}, "Ag3": {"Vzz_1e21_V_per_m2": -6.43, "asymmetry": 0.29}, "Cu1": {"Vzz_1e21_V_per_m2": -11.9, "asymmetry": 0.18, "Vzz_axis": "at 90° to its shortest bond (to O)", "isotope": "63Cu", "quadrupole_coupling_size_MHz": 63.1, "highest_NQR_line_MHz": 31.7}, "Cu2": {"Vzz_1e21_V_per_m2": -20.7, "asymmetry": 0.09, "Vzz_axis": "at 82° to its shortest bond (to O)", "isotope": "63Cu", "quadrupole_coupling_size_MHz": 110, "highest_NQR_line_MHz": 55.1}, "P1": {"Vzz_1e21_V_per_m2": -1.79, "asymmetry": 0.59}, "P2": {"Vzz_1e21_V_per_m2": -1.23, "asymmetry": 0.91}, "O1": {"Vzz_1e21_V_per_m2": 7.68, "asymmetry": 0.71, "isotope": "17O", "quadrupole_coupling_size_MHz": 4.76, "highest_NQR_line_MHz": 1.32}, "O2": {"Vzz_1e21_V_per_m2": -9.78, "asymmetry": 0.44, "isotope": "17O", "quadrupole_coupling_size_MHz": 6.05, "highest_NQR_line_MHz": 1.75}, "O3": {"Vzz_1e21_V_per_m2": 8.06, "asymmetry": 0.39, "isotope": "17O", "quadrupole_coupling_size_MHz": 4.99, "highest_NQR_line_MHz": 1.46}, "O4": {"Vzz_1e21_V_per_m2": 9.59, "asymmetry": 0.32, "isotope": "17O", "quadrupole_coupling_size_MHz": 5.94, "highest_NQR_line_MHz": 1.75}, "O5": {"Vzz_1e21_V_per_m2": 9.14, "asymmetry": 0.35, "isotope": "17O", "quadrupole_coupling_size_MHz": 5.65, "highest_NQR_line_MHz": 1.66}, "O6": {"Vzz_1e21_V_per_m2": 8.22, "asymmetry": 0.26, "isotope": "17O", "quadrupole_coupling_size_MHz": 5.09, "highest_NQR_line_MHz": 1.51}, "O7": {"Vzz_1e21_V_per_m2": -8.51, "asymmetry": 0.91, "isotope": "17O", "quadrupole_coupling_size_MHz": 5.27, "highest_NQR_line_MHz": 1.41}, "O8": {"Vzz_1e21_V_per_m2": 8.54, "asymmetry": 0.54, "isotope": "17O", "quadrupole_coupling_size_MHz": 5.29, "highest_NQR_line_MHz": 1.51}}}, "structure": {"cell": {"a": 18.491, "b": 5.015, "c": 16.405, "beta": 115.32}, "sites": [["Ag", "4e", 0, 0.1693, 0.25], ["Ag", "8f", 0.1307, 0.222, 0.1193], ["Ag", "8f", 0.1764, 0.2346, 0.7421], ["Cu", "4c", 0.25, 0.25, 0], ["Cu", "8f", 0.1007, 0.2313, 0.468], ["P", "8f", 0.0106, 0.3054, 0.6062], ["P", "8f", 0.2197, 0.2461, 0.3782], ["O", "8f", 0.0028, 0.3886, 0.1197], ["O", "8f", 0.0474, 0.1689, 0.7001], ["O", "8f", 0.0705, 0.1905, 0.9552], ["O", "8f", 0.0758, 0.2724, 0.5706], ["O", "8f", 0.1379, 0.2953, 0.3772], ["O", "8f", 0.2135, 0.3108, 0.2837], ["O", "8f", 0.2157, 0.0716, 0.5497], ["O", "8f", 0.2484, 0.0476, 0.9002]], "relaxed_in": "r²SCAN+U (U = 3 eV on Cu)", "starting_structure": "a calculated one from the Materials Project"}, "ground_state": {"method": "r²SCAN+U", "program": "dft", "energy_above_hull_meV_per_atom": 19, "magnetic_order": "antiferromagnetic"}, "notes_on_the_results": {"notes": ["By Löwdin's projections, Cu1's d orbitals hold 9.26 electrons, and dxy + dx²−y² − (dxz + dyz)/2 − dz² is −0.66, with z along the axis of Vzz; Cu2's d orbitals hold 9.23 electrons, and dxy + dx²−y² − (dxz + dyz)/2 − dz² is −0.69, with z along the axis of Vzz. These counts move charge from anions to cations, so they compare only between sites with like neighbours, and to about 0.03 electron. A positive imbalance makes Vzz more positive, but uneven p orbitals, which aren't counted, often outweigh it.", "Where the asymmetry is near 1, Vzz's sign and axis say little.", "The remaining notes are on the crystal's structure and ground state.", "The crystal's relaxation moved far from the starting structure.", "The electrons with a U may settle in several states, and this is the lowest that a search found in this cell."]}, "run_times": {"this_property": ["r²SCAN+U single point with electric field gradients (112 atoms, 40 k-points, spin-polarised): 6.8 min on 32 vCPUs (AMD EPYC).", "r²SCAN+U single point (112 atoms, 40 k-points, spin-polarised): 11 min on 32 vCPUs (AMD EPYC).", "Together these used 9.2 vCPU-hours."]}}